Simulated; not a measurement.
{"formula": "Cu4Zn3Ga2", "space_group": "R-3m", "property": "relaxed structure and formation energy", "method": {"name": "r²SCAN", "program": "dft", "known_error": "On alloys and other crystals with few anions or none in our tests, it missed measured formation enthalpies by 0.05 eV per atom and volumes by 1.5% on average. Its competing phases and elements may have used one too. Put on one zero, their energies agreed within 0.13 meV per atom in nine of ten, but about one magnetic run in fifty ended in another state."}, "notes": ["A learned potential took the relaxation's first steps, and DFT finished it. No distortion of lower symmetry was looked for, except any that an order of spins or orbitals brings, so the crystal may be unstable against one.", "The hull is built from a list of measured and predicted phases of these elements, in the same method. Most of those were relaxed by a learned potential and then loosely by DFT, which in a few left the potential's cell as it was.", "In our tests the cohesive energies of 22 transition metals missed by 0.4 eV per atom on average, and a compound carries its elements' errors in proportion.", "The states at the Fermi level are averaged over about 0.1 eV.", "A label such as Cu1 counts that element's sites, in the structure's order.", "The formation energy is relative to fcc Cu, hcp Zn and α-Ga.", "Our list of phases has no other structure of this formula, so none was compared."], "structure": {"cell": {"a": 4.111, "c": 25.119}, "sites": [["Cu", "6c", 0, 0, 0.0991], ["Cu", "6c", 0, 0, 0.295], ["Zn", "3a", 0, 0, 0], ["Zn", "6c", 0, 0, 0.3986], ["Ga", "6c", 0, 0, 0.1959]], "relaxed_in": "r²SCAN", "before_relaxation": {"source": "a calculated one from the Alexandria database", "space_group": "R-3m", "cell": {"a": 4.175, "c": 25.517}, "sites": [["Cu", "6c", 0, 0, 0.0991], ["Cu", "6c", 0, 0, 0.2952], ["Zn", "3a", 0, 0, 0], ["Zn", "6c", 0, 0, 0.3994], ["Ga", "6c", 0, 0, 0.196]]}}, "values": {"formation_energy_eV_per_atom": -0.1, "energy_above_hull_meV_per_atom": 23, "cohesive_energy_eV_per_atom": 2.95, "band_gap_eV": 0.0, "states_at_fermi_level_per_eV_per_atom": 0.25, "unenhanced_sommerfeld_coefficient_mJ_per_K2_per_mol_of_atoms": 0.59, "density_g_per_cm3": 7.99, "volume_Å3_per_atom": 13.62, "magnetic_order": "none", "dimensions_of_bonding": 3, "is_polar": false, "nearest_neighbours_Å": {"Cu–Ga": 2.43, "Cu–Zn": 2.47}, "neighbours": {"Cu1": "4 Ga (1 at 2.43 and 3 at 2.56 Å), 4 Zn (1 at 2.49 and 3 at 2.52 Å) and 3 Cu at 2.82 Å", "Cu2": "7 Zn (3 at 2.47, 3 at 2.56 and 1 at 2.60 Å), 1 Ga at 2.49 Å and 3 Cu at 2.82 Å", "Zn1": "8 Cu (2 at 2.49 and 6 at 2.56 Å) and 6 Zn at 2.88 Å", "Zn2": "7 Cu (3 at 2.47, 3 at 2.52 and 1 at 2.60 Å), 3 Zn at 2.88 Å and 3 Ga at 2.99 Å", "Ga": "5 Cu (1 at 2.43, 1 at 2.49 and 3 at 2.56 Å), 3 Ga at 2.79 Å and 3 Zn at 2.99 Å"}, "lowest_mixture_of_other_formulas": [{"formula": "Cu5Zn8", "space_group": "I-43m", "share_of_atoms": 0.453, "formation_energy_eV_per_atom": -0.126, "structure_is_from": "the Materials Project"}, {"formula": "Cu2ZnGa2", "space_group": "P-3m1", "share_of_atoms": 0.274, "formation_energy_eV_per_atom": -0.12, "structure_is_by_analogy": true}, {"formula": "Cu10Ga7", "space_group": "C2/m", "share_of_atoms": 0.273, "formation_energy_eV_per_atom": -0.121, "structure_is_by_analogy": true}], "energy_above_that_mixture_meV_per_atom": 23}, "notes_on_the_results": {"notes": ["The relaxed crystal is itself among the listed phases, one from Alexandria.", "No lower state came from starting with parallel spins."]}, "run_times": {"relaxation_and_ground_state": ["The learned potential PET-MAD, first guess at the structure, which DFT may not use (9 atoms): 14 s on 4 vCPUs (AMD EPYC).", "r²SCAN single point, 5 runs (9 atoms): from 10 s (100 k-points, spin-polarised) to 19 s (722 k-points) on 4 vCPUs (AMD EPYC), summing to 71 s.", "r²SCAN relaxation, 2 runs (9 atoms, 6 steps): 9 s (392 k-points) and 14 s (722 k-points) on 16 vCPUs (AMD EPYC).", "r²SCAN single point with band energies (9 atoms, 400 k-points, bands at 213 k-points): 10 s on 16 vCPUs (AMD EPYC).", "Together these used 14 vCPU-minutes."]}}